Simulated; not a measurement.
{"formula": "YRuO3", "space_group": "Pnma", "property": "phonon spectrum", "method": {"name": "harmonic phonons by finite displacements in r²SCAN", "program": "The DFT code for the forces and phonopy 4.13 for the interpolation, with our own scripts for the force constants and sums", "known_error": "In our tests of r²SCAN on magnetic insulators, mostly with a U, the highest optical frequency at Γ, without any longitudinal shift, was typically 1% from the measured one and at worst 35% (17 crystals), and the entropy, which lacks the spins' part, up to 22% too low (4)."}, "notes": ["The force constants are from frozen waves at 9 distinct wavevectors, on a superlattice that is at least 15 Å across.", "The LO–TO splitting is from Born charges and ε∞ found by perturbation theory with PBEsol+U, on the crystal as relaxed in PBEsol+U, with a U of 3.5 eV on Ru, so the longitudinal modes and the highest frequency are less sure than the rest.", "The optical frequencies at Γ are without the shift of the longitudinal modes.", "The sums over the modes are given whether or not the crystal survives to each temperature, and leave out anharmonicity, thermal expansion and the spins' part.", "An instability between the calculated wavevectors could be missed, as could a weak one to a uniform strain.", "The Debye temperature is that of a Debye spectrum with the same mean frequency, and can lie far from the usual one, which rests on the sound waves.", "The dispersion's lines are in the reciprocal axes of the conventional cell, and run from Γ up to the wave that doubles the primitive cell. A point with * is interpolated, which is least sure for the lowest branches, and can make a real mode imaginary. At ζ = 0 the longitudinal modes have their shift for that direction.", "Wavevectors q are in the reciprocal axes of the conventional cell.", "The remaining notes are on the crystal's structure and ground state.", "r²SCAN can choose the wrong magnetic order, or give one to a crystal that really has none."], "caution": "The crystal's structure or ground state is in some doubt; see the notes after the results.", "values": {"has_imaginary_modes": false, "highest_frequency_cm-1": 666, "optical_frequencies_at_gamma_cm-1": [103, 128, 129, 140, 146, 148, 152, 152, 155, 163, 173, 174, 180, 202, 223, 224, 224, 232, 243, 265, 272, 276, 285, 289, 290, 297, 312, 324, 351, 353, 363, 415, 448, 458, 466, 467, 477, 478, 480, 483, 495, 510, 527, 529, 538, 539, 554, 558, 562, 562, 566, 569, 574, 575, 578, 605, 629], "highest_longitudinal_frequency_at_gamma_cm-1": 666, "frequencies_at_zone_boundary_cm-1": {"q = (0, 1/2, 0)": [63, 63, 80, 80, 126, 126, 140, 140, 140, 140, 160, 160, 176, 176, 191, 191, 210, 210, 213, 213, 244, 244, 251, 251, 277, 277, 289, 289, 325, 325, 327, 327, 410, 410, 414, 414, 431, 431, 474, 474, 484, 484, 493, 493, 515, 515, 529, 529, 544, 544, 565, 565, 567, 567, 569, 569, 594, 594, 627, 627], "q = (0, 0, 1/2)": [80, 80, 108, 108, 123, 123, 124, 124, 150, 150, 165, 165, 184, 184, 192, 192, 201, 201, 205, 205, 248, 248, 256, 256, 261, 261, 288, 288, 292, 292, 328, 328, 379, 379, 442, 442, 454, 454, 467, 467, 476, 476, 494, 494, 535, 535, 541, 541, 544, 544, 568, 568, 569, 569, 576, 576, 579, 579, 611, 611], "q = (1/2, 0, 0)": [93, 93, 95, 95, 132, 132, 141, 141, 146, 146, 157, 157, 185, 185, 187, 187, 203, 203, 222, 222, 224, 224, 233, 233, 253, 253, 279, 279, 318, 318, 341, 341, 350, 350, 437, 437, 460, 460, 483, 483, 486, 486, 496, 496, 523, 523, 542, 542, 544, 544, 555, 555, 565, 565, 574, 574, 590, 590, 610, 610], "q = (1/2, 1/2, 0)": [97, 97, 97, 97, 119, 119, 119, 119, 165, 165, 165, 165, 198, 198, 198, 198, 218, 218, 218, 218, 223, 223, 223, 223, 250, 250, 250, 250, 334, 334, 334, 334, 403, 403, 403, 403, 461, 461, 461, 461, 486, 486, 486, 486, 531, 531, 531, 531, 548, 548, 548, 548, 578, 578, 578, 578, 599, 599, 599, 599], "q = (1/2, 1/2, 1/2)": [107, 107, 107, 107, 123, 123, 123, 123, 154, 154, 154, 154, 176, 176, 176, 176, 209, 209, 209, 209, 224, 224, 224, 224, 252, 252, 252, 252, 357, 357, 357, 357, 400, 400, 400, 400, 451, 451, 451, 451, 495, 495, 495, 495, 526, 526, 526, 526, 551, 551, 551, 551, 573, 573, 573, 573, 602, 602, 602, 602], "q = (1/2, 0, 1/2)": [108, 108, 111, 111, 120, 120, 130, 130, 142, 142, 147, 147, 169, 169, 183, 183, 198, 198, 214, 214, 218, 218, 239, 239, 247, 247, 277, 277, 332, 332, 358, 358, 378, 378, 425, 425, 457, 457, 469, 469, 493, 493, 503, 503, 520, 520, 538, 538, 545, 545, 562, 562, 565, 565, 576, 576, 578, 578, 612, 612], "q = (0, 1/2, 1/2)": [110, 110, 114, 114, 127, 127, 133, 133, 141, 141, 141, 141, 192, 192, 198, 198, 208, 208, 220, 220, 225, 225, 235, 235, 252, 252, 269, 269, 322, 322, 341, 341, 408, 408, 409, 409, 442, 442, 461, 461, 484, 484, 490, 490, 531, 531, 532, 532, 549, 549, 566, 566, 571, 571, 574, 574, 599, 599, 601, 601]}, "dispersion_cm-1": {"(ζ, 0, 0)": {"ζ = 0": [0, 0, 0, 103, 129, 129, 140, 146, 148, 152, 152, 155, 163, 173, 174, 180, 214, 223, 224, 232, 232, 243, 269, 272, 276, 285, 289, 290, 297, 312, 324, 352, 353, 363, 415, 448, 458, 466, 467, 477, 478, 480, 495, 507, 510, 527, 529, 538, 548, 554, 558, 562, 562, 566, 569, 574, 575, 605, 629, 658], "ζ = 1/4*": [50, 54, 103, 105, 119, 126, 134, 140, 147, 154, 156, 161, 161, 171, 183, 188, 205, 214, 222, 224, 238, 244, 245, 254, 255, 271, 281, 296, 307, 312, 334, 343, 353, 358, 417, 457, 462, 465, 467, 474, 483, 485, 499, 507, 512, 529, 534, 538, 545, 548, 549, 563, 566, 566, 573, 573, 575, 605, 622, 630], "ζ = 1/2": [93, 93, 95, 95, 132, 132, 141, 141, 146, 146, 157, 157, 185, 185, 187, 187, 203, 203, 222, 222, 224, 224, 233, 233, 253, 253, 279, 279, 318, 318, 341, 341, 350, 350, 437, 437, 460, 460, 483, 483, 486, 486, 496, 496, 523, 523, 542, 542, 544, 544, 555, 555, 565, 565, 574, 574, 590, 590, 610, 610]}, "(0, ζ, 0)": {"ζ = 0": [0, 0, 0, 103, 128, 129, 140, 148, 148, 152, 152, 155, 163, 174, 180, 202, 207, 223, 224, 224, 232, 243, 265, 272, 276, 285, 289, 290, 312, 324, 335, 351, 353, 363, 415, 448, 457, 466, 467, 478, 480, 483, 483, 495, 510, 527, 529, 538, 539, 556, 558, 562, 562, 566, 569, 574, 578, 605, 629, 666], "ζ = 1/4*": [30, 39, 72, 94, 117, 125, 126, 148, 152, 153, 160, 162, 170, 174, 176, 200, 204, 211, 216, 236, 237, 238, 256, 261, 276, 282, 284, 299, 313, 324, 328, 342, 375, 377, 420, 440, 446, 446, 476, 477, 478, 483, 493, 495, 503, 525, 532, 535, 535, 554, 560, 563, 565, 565, 569, 576, 581, 602, 625, 650], "ζ = 1/2": [63, 63, 80, 80, 126, 126, 140, 140, 140, 140, 160, 160, 176, 176, 191, 191, 210, 210, 213, 213, 244, 244, 251, 251, 277, 277, 289, 289, 325, 325, 327, 327, 410, 410, 414, 414, 431, 431, 474, 474, 484, 484, 493, 493, 515, 515, 529, 529, 544, 544, 565, 565, 567, 567, 569, 569, 594, 594, 627, 627]}, "(0, 0, ζ)": {"ζ = 0": [0, 0, 0, 103, 128, 129, 140, 146, 148, 152, 153, 155, 163, 173, 180, 202, 208, 223, 224, 224, 232, 244, 265, 272, 276, 285, 289, 294, 297, 321, 324, 351, 353, 363, 415, 448, 457, 467, 470, 477, 478, 480, 483, 495, 522, 527, 529, 539, 551, 554, 562, 562, 566, 569, 574, 575, 578, 605, 629, 645], "ζ = 1/4*": [43, 60, 94, 110, 117, 123, 137, 139, 142, 152, 162, 164, 167, 173, 175, 195, 206, 212, 220, 225, 233, 251, 252, 262, 276, 276, 282, 290, 299, 310, 323, 333, 361, 379, 419, 446, 461, 466, 470, 472, 473, 480, 480, 502, 529, 529, 536, 538, 546, 549, 566, 566, 567, 572, 574, 575, 579, 605, 610, 623], "ζ = 1/2": [80, 80, 108, 108, 123, 123, 124, 124, 150, 150, 165, 165, 184, 184, 192, 192, 201, 201, 205, 205, 248, 248, 256, 256, 261, 261, 288, 288, 292, 292, 328, 328, 379, 379, 442, 442, 454, 454, 467, 467, 476, 476, 494, 494, 535, 535, 541, 541, 544, 544, 568, 568, 569, 569, 576, 576, 579, 579, 611, 611]}}, "density_of_states": {"bin_width_cm-1": 40, "percent_of_modes": [0, 1, 6, 11, 9, 11, 8, 2, 6, 3, 3, 7, 7, 12, 11, 4, 0]}, "mean_frequency_cm-1": 347, "mean_frequency_by_element_cm-1": {"Y": 176, "Ru": 234, "O": 442}, "debye_temperature_of_the_mean_frequency_K": 667, "widest_gap_cm-1": 0, "zero_point_energy_meV_per_atom": 64.6, "vibrational_free_energy_meV_per_atom": {"50 K": 64, "100 K": 63, "200 K": 55, "298 K": 39, "600 K": -47, "1000 K": -216}, "vibrational_entropy_J_per_K_mol_atoms": {"50 K": 0.9, "100 K": 4.3, "200 K": 12.1, "298 K": 19.1, "600 K": 34.2, "1000 K": 46.4}, "isochoric_heat_capacity_J_per_K_mol_atoms": {"50 K": 2.5, "100 K": 7.6, "200 K": 15.3, "298 K": 19.3, "600 K": 23.3, "1000 K": 24.3}, "isochoric_specific_heat_at_298_K_J_per_g_K": 0.406, "mean_on_site_force_constant_N_per_m": {"Y": 197, "Ru": 419, "O": 202}, "rms_displacement_along_one_axis_at_298_K_Å": {"Y": 0.068, "Ru": 0.055, "O": 0.075}, "rms_displacement_along_one_axis_at_0_K_Å": {"Y": 0.036, "Ru": 0.03, "O": 0.054}, "rms_displacement_by_axis_at_298_K_Å": {"Y": {"a": 0.059, "b": 0.074, "c": 0.07}, "Ru": {"a": 0.053, "b": 0.055, "c": 0.058}, "O": {"a": 0.073, "b": 0.079, "c": 0.075}}}, "structure": {"cell": {"a": 5.897, "b": 7.504, "c": 5.167}, "sites": [["Y", "4c", 0.081, 0.25, 0.4677], ["Ru", "4a", 0, 0, 0], ["O", "4c", 0.4403, 0.25, 0.6303], ["O", "8d", 0.1877, 0.5583, 0.6774]], "relaxed_in": "r²SCAN", "starting_structure": "a calculated one from the Materials Cloud three-dimensional crystals database, as copied in the data set Massive Atomic Diversity"}, "ground_state": {"method": "r²SCAN", "program": "dft", "energy_above_hull_meV_per_atom": 76, "magnetic_order": "antiferromagnetic"}, "notes_on_the_results": {"notes": ["The zone's boundary is listed only where a wave doubles the cell. The softest mode there has 40% of its kinetic energy on Y, 40% on Ru and 20% on O, and moves the atoms mostly along c.", "The spectrum has no gap wider than 6 cm⁻¹.", "The forces are those of its calculated antiferromagnetic order at 0 K.", "The remaining notes are on the crystal's structure and ground state.", "Without a U, the gap in r²SCAN of a compound with moments on an open d shell can be several times too narrow.", "The ground state leaves out spin–orbit coupling, which is strong on Ru, and can change or remove the moments, and with them the order and any gap."]}, "run_times": {"this_property": ["r²SCAN single point, 111 runs (spin-polarised): from 29 s (20 atoms, 256 k-points) to 8.4 min (80 atoms, 64 k-points) on 16 vCPUs, summing to 6.6 h.", "PBEsol+U single point, 4 runs (20 atoms, spin-polarised): from 9 s (24 k-points, light settings) to 31 s (54 k-points) on 4 vCPUs (AMD EPYC), summing to 72 s.", "PBEsol+U single point (20 atoms, 180 k-points, spin-polarised): 14 s on 16 vCPUs (AMD EPYC).", "PBEsol+U search for the lowest filling of the orbitals, 2 runs (20 atoms, 18 k-points, spin-polarised, light settings): 9 to 82 s each on 4 vCPUs (AMD EPYC).", "PBEsol+U relaxation (20 atoms, 54 k-points, spin-polarised, 7 steps): 19 s on 16 vCPUs (AMD EPYC).", "PBEsol+U single point with band energies, 3 runs (20 atoms, 180 k-points, spin-polarised): from 15 s (bands at 30 k-points) to 27 s (bands at 97 k-points) on 16 vCPUs (AMD EPYC), summing to 58 s.", "PBEsol+U DFPT permittivity and Born charges with their ground state (20 atoms, 96 k-points, 384-point k-mesh for the field's response in a reduced basis, spin-polarised): 5.0 min on 16 vCPUs (AMD EPYC).", "phonopy, phonon spectrum and thermal properties from given force constants (20 atoms): 8 s on 4 vCPUs (Intel Xeon).", "phonopy, phonon density of states from given force constants (20 atoms): 2 s on 4 vCPUs (Intel Xeon).", "phonopy, phonon dispersion from given force constants (20 atoms): 2 s on 4 vCPUs (Intel Xeon).", "Together these used 108 vCPU-hours."]}}